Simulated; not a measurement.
{"material": "amorphous Si₄₄Te₅₆", "nominal_atomic_percent": {"Si": 44.0, "Te": 56.0}, "how_its_cells_were_made": "A learned potential (a NEP) cooled 6 melts of about 100 atoms (starting temperature 1200 K) at 0.7 K/ps, under 0.3 GPa, and another, PET-MAD, annealed them. VASP, in r²SCAN+rVV10 without spin, then relaxed each glass's atoms and volume at 0 K. The melts were cooled under a load, which was chosen to bring six trial glasses near their measured densities. So fast a quench leaves more disorder than a real glass has, and the composition may really crystallise or unmix.", "cell": "Number 3 of 6. One cell's values scatter about the glass's.", "atoms_in_the_cell": {"Si": 44, "Te": 56}, "structure": {"method": "A learned potential's quench, last relaxed in r²SCAN+rVV10 by our DFT code.", "cubic_cell_side_angstrom": 15.183, "positions_angstrom": {"Si": [[5.36, 4.92, 14.01], [1.39, 0.76, 11.46], [5.7, 0.71, 10.9], [8.79, 10.39, 6.44], [4.15, 12.1, 3.5], [5.88, 3.04, 10.7], [7.55, 10.65, 4.46], [3.33, 4.58, 12.96], [7.92, 14.54, 4.7], [0.43, 11.71, 3.06], [2.34, 2.27, 9.91], [0.69, 11.34, 8.52], [13.29, 13.81, 10.7], [10.34, 12.81, 8.77], [0.94, 13.88, 3.69], [10.61, 11.61, 10.84], [2.9, 3.57, 1.34], [9.15, 6.14, 9.89], [3.72, 3.92, 10.77], [14.41, 11.69, 10.41], [2.16, 3.09, 14.34], [8.06, 13.24, 8.69], [10.18, 5.61, 2.11], [7.09, 6.01, 8.68], [7.77, 12.64, 3.27], [9.82, 7.88, 2.57], [3.31, 5.83, 9.48], [2.1, 14.18, 10.11], [0.43, 6.37, 14.25], [13.25, 14.39, 2.47], [9.19, 2.09, 3.26], [0.34, 9.78, 6.68], [10.91, 14.6, 2.42], [2.52, 5.12, 7.37], [4.8, 0.1, 12.94], [2.07, 5.47, 2.55], [2.69, 12.2, 11.17], [11.94, 6.97, 14.83], [1.12, 6.57, 6.16], [10.44, 5.68, 13.53], [2.23, 6.64, 12.81], [1.19, 0.24, 1.9], [9.4, 8.13, 6.47], [2.62, 0.89, 13.51]], "Te": [[14.94, 3.91, 14.08], [11.76, 4.08, 12.09], [5.27, 10.91, 5.43], [5.28, 7.36, 9.82], [2.44, 8.67, 5.73], [14.15, 10.43, 4.65], [0.7, 13.88, 8.03], [7.28, 6.8, 6.28], [3.99, 0.39, 8.95], [13.87, 12.22, 1.28], [1.02, 7.38, 1.29], [7.23, 4.25, 12.43], [1.02, 3.1, 7.94], [5.38, 3.46, 0.9], [12.58, 10.01, 10.22], [6.74, 3.5, 8.37], [2.54, 10.79, 2.04], [6.81, 1.37, 3.64], [14.02, 14.54, 4.89], [10.83, 11.85, 6.46], [1.26, 6.87, 10.52], [8.63, 10.86, 12.01], [3.73, 8.61, 13.3], [11.21, 7.92, 4.7], [2.15, 14.18, 15.13], [3.0, 13.7, 5.11], [5.32, 7.23, 15.06], [0.66, 11.47, 12.49], [10.15, 1.4, 1.02], [4.36, 4.45, 5.74], [14.13, 0.74, 11.86], [10.72, 7.55, 8.51], [9.9, 3.7, 10.08], [7.44, 8.64, 2.89], [14.38, 7.63, 7.45], [13.79, 7.85, 13.36], [10.34, 0.29, 4.78], [2.74, 1.79, 3.12], [0.34, 4.95, 4.35], [4.16, 6.35, 3.72], [3.04, 10.66, 9.2], [12.66, 5.62, 1.64], [9.69, 4.34, 4.23], [4.62, 12.69, 12.68], [14.12, 1.28, 1.35], [9.95, 12.33, 2.04], [9.28, 7.43, 12.1], [11.93, 14.76, 8.77], [7.39, 10.78, 8.51], [5.76, 13.06, 1.8], [7.74, 14.4, 10.92], [11.64, 13.21, 12.49], [6.82, 0.32, 14.26], [10.71, 9.01, 0.48], [8.9, 4.67, 0.17], [7.02, 14.81, 7.0]]}}, "density": {"method": "The volume that VASP's r²SCAN+rVV10 gave after the learned potential's quench.", "known_error": "It was about 4% under the measured density in 32 chalcogenide glasses and films.", "g_per_cm3": 3.98}, "thermal_conductivity": {"method": "Calculated by the harmonic theory of Allen and Feldman, in r²SCAN+rVV10 without spin, by our plane-wave PAW DFT code. That relaxed the cell's atoms again at its volume, to 0.003 eV/Å, and found its force constants by perturbation theory, at 300 eV and Γ. They were interpolated to 4×4×4 wavevectors, with the long-ranged forces of the Born charges. A mode's diffusivity sums its couplings to the others by the heat flux, and we gave that sum's delta function a Gaussian's standard deviation of 0.4 meV, which is four spacings of the lower half of the modes. The modes have Bose–Einstein statistics, and the structure is frozen at every temperature. Anharmonicity, the long free paths of sound waves, any electrons' heat and a film's interfaces are left out.", "known_error": "It usually reads low, and it failed its check on changes. For about 35 chalcogenide glasses and films at room temperature, it gave a median of about 0.75 of the measured value, and 0.6 to 1.15 for eight in ten. Most bulk selenides read about 0.7, as did Ge₂Sb₂Te₅, the best-measured film, while one laboratory's films and two Te-rich glasses mostly read high. It followed the changes among bulk Ge–Ga–Se glasses, but among like tellurides it did worse than assuming none. Other temperatures are unchecked, and many such glasses soften or crystallise below 600 K.", "at_300_k_w_per_m_k": 0.117, "along_x_y_and_z_at_300_k_w_per_m_k": [0.124, 0.11, 0.117], "by_temperature_w_per_m_k": {"100 K": 0.0999, "150 K": 0.108, "200 K": 0.113, "250 K": 0.115, "300 K": 0.117, "400 K": 0.119, "500 K": 0.12, "600 K": 0.12}}, "dielectric_response": {"method": "Perturbation theory in r²SCAN+rVV10 by our DFT code, on one shifted k-point, with the ions' part from the harmonic modes at Γ. One soft mode can dominate that part in a cell.", "known_error": "These weren't checked against measurements, and defect levels in a quenched cell's gap can inflate them. In 99 chalcogenide cells the electronic constant was a median 6% above that of a method in VASP, and the static one 9%.", "electronic_dielectric_constant": 8.23, "static_dielectric_constant": 10.2, "mean_born_charges_e": {"Si": 1.2, "Te": -0.94}}, "run_times": ["r²SCAN+rVV10 relaxation, perturbation theory with a field and Allen–Feldman sums in our DFT code (100 atoms): 955 s on 16 vCPUs (AMD EPYC)."]}